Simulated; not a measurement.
{"formula": "Na3SbS4", "space_group": "P-42_1c", "property": "the electronic and static permittivities, Born charges and optical vibrations at Γ", "method": {"name": "the dielectric response, starting from the crystal as relaxed in HSEsol", "program": "our DFT code", "run_in": "HSEsol", "as_run": ["Our DFT code calculated the response to a field and the vibrations at Γ by perturbation theory in HSEsol, for the relaxed crystal. The force constants come from a coarser k-mesh than usual, and are corrected by the change that r²SCAN shows between the two."], "by_quantity": ["birefringence: HSEsol, of the electrons alone, at long wavelengths; in size", "refractive index: HSEsol, of the electrons alone, at long wavelengths"], "in_general": "Perturbation theory gives the electronic permittivity and, except in most magnets, the Born charges. Where it can't take the ground state's functional, another stands in. Harmonic vibrations give the ions' part. Against measurements, r²SCAN's electronic permittivity was typically 5% off (HSE06's 2%), at worst 31% high or 66% low, and the top frequency 3%. Across 120 crystals, r²SCAN's static permittivity was typically 4% off below 20, and 21% above. Our DFT code gives the electrons' response and force constants. A repeat uses VASP. Our own scripts take slopes where runs give only forces or Berry phases, impose symmetry and sum rules, find the modes, and apply Gonze and Lee's formulas."}, "notes": ["Our DFT code calculated the response to a field and the vibrations at Γ by perturbation theory in HSEsol, for the relaxed crystal. The force constants come from a coarser k-mesh than usual, and are corrected by the change that r²SCAN shows between the two."], "structure": {"cell": {"a": 7.08, "c": 7.233}, "sites": [["Na", "2a", 0, 0, 0], ["Na", "4d", 0, 0.5, 0.0695], ["Sb", "2b", 0, 0, 0.5], ["S", "8e", 0.172, 0.2078, 0.3166]], "relaxed_in": "HSEsol", "starting_structure": "a measured one from the Crystallography Open Database"}, "values": {"electronic_permittivity": 4.28, "static_permittivity": 12.2, "refractive_index": 2.068, "birefringence": 0.011, "lowest_optical_vibration_at_Γ_in_cm⁻¹": 27, "highest_vibration_at_Γ_without_the_longitudinal_shift_in_cm⁻¹": 406, "highest_vibration_at_Γ_with_the_longitudinal_shift_in_cm⁻¹": 415}, "notes_on_the_results": {"notes": ["Electronic permittivity ε∞, with the ions held: 4.29 in the plane of a and b and 4.25 along c, with a mean of 4.28. Well below the gap and above the vibrations, the mean gives a refractive index of 2.068, and the birefringence is 0.011, with the lower index for a field along c.", "Born charges in e, as means over directions: Na1 +1.25, Na2 +1.19 (principal values +1.08, +1.10 and +1.39), Sb +3.05, S −1.67 (principal values −2.14, −1.46 and −1.42).", "Static permittivity, with the ions free and the cell held: 12.6 in the plane of a and b and 11.4 along c, with a mean of 12.2. Of the 7.94 that the ions add to the mean, 2.98 comes from the vibration at 61 cm⁻¹ (kinetic energy 81% Na and 11% Sb), 1.42 from that at 197 cm⁻¹ (59% S and 34% Na) and 1.16 from that at 71 cm⁻¹ (84% Na). The polar vibrations' mean frequency, weighted by what each adds and taken over inverse squares, is 81 cm⁻¹.", "Optical vibrations at Γ, without the longitudinal shift, run from 27 to 406 cm⁻¹, and number 45. The lowest one's kinetic energy is 61% Na and 36% S, and the highest one's 72% S and 26% Sb. With the field that a long polar wave brings, the highest frequency in any direction is 415 cm⁻¹."]}, "run_times": {"this_calculation": ["Our DFT code, HSEsol DFPT Γ-point phonons with their ground state (16 atoms, 3×3×3 k-mesh): 8.9 min on 32 vCPUs (AMD EPYC).", "Our DFT code, r²SCAN DFPT Γ-point phonons with their ground state, 2 runs (16 atoms): 31 s (3×3×3 k-mesh) and 50 s (48 k-points) on 16 vCPUs.", "Our DFT code, HSEsol single point (16 atoms, 3×3×3 k-mesh): 49 s on 16 vCPUs (Intel Xeon).", "Our DFT code, HSEsol DFPT permittivity and Born charges with their ground state (16 atoms, 3×3×3 k-mesh, 6×6×6 k-mesh for the field's response in a reduced basis, 2×2×2 k-mesh for the exact exchange in that response): 15 min on 32 vCPUs (AMD EPYC).", "Together these used 14 vCPU-hours."]}}